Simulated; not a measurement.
{"formula": "Nb12NiAl3", "space_group": "Pmmm", "property": "Bader charges", "method": {"name": "r²SCAN, with Bader's analysis of the density", "program": "our DFT code", "known_error": "In our tests on over 100 crystals, our DFT code's and VASP's mean charges of an element differed by 0.01 e in the median, and by about 0.3 e at most, in perchlorates, where our DFT code's match a calculation with all the electrons."}, "notes": ["Sites are numbered by element in the order of the structure's list, and are given only where an element's atoms differ by 0.05 e or more.", "A Bader charge is not an oxidation state: in a salt it's usually smaller, and in an alloy it also counts how the atoms share the space.", "Our own script averages the atoms' charges, and gives any maximum of the density on a bond between two like atoms of a non-metal or metalloid to those atoms.", "Electrons between the atoms, as in an electride, count as an atom's unless the density has a maximum there."], "caution": "The crystal's structure or ground state is in some doubt; see the notes after the results.", "structure": {"cell": {"a": 5.137, "b": 5.162, "c": 10.335}, "sites": [["Nb", "2m", 0, 0.256, 0], ["Nb", "2n", 0, 0.2436, 0.5], ["Nb", "2s", 0.5, 0, 0.1187], ["Nb", "2s", 0.5, 0, 0.3711], ["Nb", "4x", 0.2511, 0.5, 0.245], ["Ni", "1f", 0.5, 0.5, 0], ["Al", "1h", 0.5, 0.5, 0.5], ["Al", "2q", 0, 0, 0.2511]], "relaxed_in": "r²SCAN", "starting_structure": "a calculated one from the Alexandria database"}, "values": {"mean_charges_e": {"Nb": 0.16, "Ni": -1.14, "Al": -0.25}, "charges_of_unlike_sites_e": {"Nb1": 0.24, "Nb2": 0.08, "Nb3": 0.19, "Nb4": 0.13, "Nb5": 0.15, "Al1": -0.3, "Al2": -0.22}, "mean_basin_volumes_Å3": {"Nb": 17.6, "Ni": 16.6, "Al": 15.4}}, "ground_state": {"method": "r²SCAN", "program": "our DFT code", "energy_above_hull_meV_per_atom": 41, "magnetic_order": "ferromagnetic", "kind_of_order_is_decided_in_this_method": false}, "notes_on_the_results": {"notes": ["The remaining notes are on the crystal's structure and ground state.", "The magnetic order is undecided, since the lowest states are too close to rank with confidence. DFT often gives a metal weak moments that the real one lacks, so this one's may not be real."]}, "run_times": {"this_property": ["Our DFT code, r²SCAN single point with Bader charges (16 atoms, 320 k-points, spin-polarised): 75 s on 16 vCPUs (AMD EPYC)."]}}